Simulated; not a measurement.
{"formula": "Sc2MgBi", "space_group": "P4/mmm", "property": "orbital make-up of the electronic states", "method": {"name": "r²SCAN, with Löwdin's projections of the states", "program": "our DFT code", "known_error": "In our tests on 61 crystals, our DFT code and VASP agreed within 0.05 eV on a centre and 1 point on a share nine times in ten, but another choice of orbitals often changes a share by 10 to 60% of itself, and typically moves a centre by 0.1 eV, or by 0.3 for an early metal's d and 0.7 for a metal's p."}, "notes": ["Our DFT code projects the states on free atoms' orbitals, made orthogonal by Löwdin's method, and our own script averages over energy, so counts and shares are approximate.", "A shell's centre is the mean energy of the middle 80% of its filled states, over all its element's atoms, and its marks are the means around their 10% and 90% points. Its count includes its share of the bonds, so a formally empty shell has one too.", "Energies are from the Fermi level, and states are counted down to −17 eV. A shell may have gaps between its marks, so its centre is a mean and needn't be a level. Weight in a distant band can pull a mark far out, and the centre too.", "Densities of states are of both spins, and are converged to about 5%, except beside narrow peaks and in dips. Those at the Fermi level are averaged over about 0.1 eV, so beside a steep edge they take in its tail.", "The rest of the states lies in shells that aren't named, such as most elements' outer s, or in no orbital, as between the atoms. Most metals' empty p shells aren't projected on, so their neighbours' counts and shares take in part of that weight.", "The d shell of Sc is wide enough to take in part of the neighbours' states, so its weight in the filled states and at the Fermi level can be too high.", "These states are calculated without spin–orbit coupling, which would split Bi 6p.", "The remaining notes are on the crystal's structure and ground state.", "r²SCAN can give a metal moments that are too large, or that the real one lacks, and can choose the wrong order."], "caution": "The crystal's structure or ground state is in some doubt; see the notes after the results.", "structure": {"cell": {"a": 3.88, "c": 6.32}, "sites": [["Sc", "2g", 0, 0, 0.2594], ["Mg", "1c", 0.5, 0.5, 0], ["Bi", "1d", 0.5, 0.5, 0.5]], "relaxed_in": "r²SCAN", "starting_structure": "a calculated one from the Alexandria database"}, "values": {"filled_shells": {"Sc 3d": {"electrons_per_atom": 2.0, "centre_eV": -1.26, "lower_mark_eV": -4.1, "upper_mark_eV": -0.3}, "Bi 6s": {"electrons_per_atom": 1.7, "centre_eV": -11.35, "lower_mark_eV": -12.0, "upper_mark_eV": -8.7}, "Bi 6p": {"electrons_per_atom": 4.1, "centre_eV": -3.0, "lower_mark_eV": -4.8, "upper_mark_eV": -0.9}}, "states_at_the_fermi_level_per_eV_per_atom": 0.14, "mean_states_per_eV_per_atom_in_ranges_from_the_fermi_level": {"−1.5 to 0 eV": 0.75, "−0.3 to 0 eV": 0.36, "0 to 0.3 eV": 0.079, "0 to 1.5 eV": 0.79}, "shares_at_the_fermi_level_percent": {"Sc 3d": 84, "Bi 6p": 2, "the rest": 14}, "states_at_the_fermi_level_per_eV_per_atom_of_its_element": {"Sc 3d": 0.23, "Bi 6s": 0.002, "Bi 6p": 0.013}}, "ground_state": {"method": "r²SCAN", "program": "our DFT code", "energy_above_hull_meV_per_atom": 89, "magnetic_order": "antiferromagnetic"}, "notes_on_the_results": {"notes": ["Within 1.5 eV of the Fermi level the density of states, per eV and atom and averaged over about 0.1 eV, is highest (1.57) at +1.00 eV. Within 1.5 eV of the Fermi level it is lowest (0.078) at +0.10 eV.", "The remaining notes are on the crystal's structure and ground state.", "The ground state's bands, in r²SCAN, touch or overlap only slightly, and that functional can close a real gap."]}, "run_times": {"this_property": ["Our DFT code, r²SCAN single point with density of states (8 atoms, 243 k-points, 1,734-point k-mesh for the density of states, spin-polarised): 16 s on 16 vCPUs (AMD EPYC)."]}}